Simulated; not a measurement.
{"formula": "RbCeHg2I8", "space_group": "P-1", "property": "orbital make-up of the electronic states", "method": {"name": "r²SCAN+U (U = 1 eV on Ce), with Löwdin's projections of the states", "program": "dft", "known_error": "We haven't tested it with a U on an f shell, and without a U another choice of orbitals often changes a share by 10 to 60% of itself, and typically moves a centre by 0.1 eV, or by 0.3 for an early metal's d and 0.7 for a metal's p."}, "notes": ["The DFT code projects the states on free atoms' orbitals, made orthogonal by Löwdin's method, and our own script averages over energy, so counts and shares are approximate.", "A shell's centre is the mean energy of the middle 80% of its filled states, over all its element's atoms, and its marks are the means around their 10% and 90% points. Its count includes its share of the bonds, so a formally empty shell has one too.", "Energies are from the valence-band top, and states are counted down to −12 eV, or −17 for Rb 4p, Ce 5d, Hg 5d and I 5p. A shell may have gaps between its marks, so its centre is a mean and needn't be a level. Weight in a distant band can pull a mark far out, and the centre too.", "The U lowers the filled states of the shell that it acts on and raises the empty ones, so these figures depend on its size.", "The shares of the highest filled and the lowest empty state are means over any states that are degenerate with them. Those within 0.3 eV can differ, since a flatter band nearby can outweigh that state.", "The rest of the states lies in shells that aren't named, such as most elements' outer s, or in no orbital, as between the atoms. At the lowest empty state it is so large that the named shells are a poor description. Most metals' empty p shells aren't projected on, so their neighbours' counts and shares take in part of that weight.", "The d shell of Ce is wide enough to take in part of the neighbours' states, so its weight in the filled states can be too high.", "The remaining notes are on the crystal's structure and ground state.", "In our tests on UO₂, CeO₂ and CeF₃, the gap in r²SCAN+U was about 1 to 3 eV too narrow (against the measured gaps in Chen and Kaltsoyannis, J. Phys. Chem. C 126, 11426, 2022; Lukens et al., Chemical Science, 2023; and Itoh et al., Journal of Luminescence, 2009).", "r²SCAN+U can choose the wrong magnetic order, or give one to a crystal that really has none."], "caution": "The crystal's structure or ground state is in some doubt; see the notes after the results.", "values": {"filled_shells": {"Rb 4p": {"electrons_per_atom": 6.0, "centre_eV": -10.38, "lower_mark_eV": -10.5, "upper_mark_eV": -10.3}, "Ce 5d": {"electrons_per_atom": 1.7, "centre_eV": null, "lower_mark_eV": null, "upper_mark_eV": -1.0}, "Ce 4f": {"electrons_per_atom": 1.2, "centre_eV": -0.06, "lower_mark_eV": -0.9, "upper_mark_eV": 0.0}, "Hg 5d": {"electrons_per_atom": 10.0, "centre_eV": -6.61, "lower_mark_eV": -6.9, "upper_mark_eV": -6.1}, "I 5p": {"electrons_per_atom": 5.4, "centre_eV": -1.6, "lower_mark_eV": -3.2, "upper_mark_eV": -0.7}}, "shares_within_0.3_eV_of_the_valence_band_top_percent": {"Ce 4f": 100}, "shares_within_0.3_eV_of_the_conduction_band_bottom_percent": {"Ce 4f": 34, "I 5p": 28, "Ce 5d": 4, "Hg 5d": 1, "the rest": 33}, "shares_of_the_highest_filled_state_percent": {"Ce 4f": 100}, "shares_of_the_lowest_empty_state_percent": {"I 5p": 44, "Ce 5d": 6, "Hg 5d": 1, "the rest": 50}, "other_spins_edge_below_the_valence_band_top_eV": 0.46, "other_spins_edge_above_the_conduction_band_bottom_eV": 0.01, "top_and_bottom_have_opposite_spins": false}, "structure": {"cell": {"a": 7.639, "b": 8.15, "c": 10.399, "alpha": 67.26, "beta": 81.98, "gamma": 83.49}, "sites": [["Rb", "1a", 0, 0, 0], ["Ce", "1g", 0, 0.5, 0.5], ["Hg", "2i", 0.4871, 0.4962, 0.8024], ["I", "2i", 0.1069, 0.4848, 0.793], ["I", "2i", 0.156, 0.8622, 0.3407], ["I", "2i", 0.3682, 0.2845, 0.4518], ["I", "2i", 0.4505, 0.7777, 0.9516]], "relaxed_in": "r²SCAN+U (U = 1 eV on Ce)", "starting_structure": "a calculated one from the Alexandria database"}, "ground_state": {"method": "r²SCAN+U", "program": "dft", "energy_above_hull_meV_per_atom": 49, "magnetic_order": "ferromagnetic", "kind_of_order_is_decided_in_this_method": false}, "notes_on_the_results": {"notes": ["Part of Ce 5d lies far down, among the s bands, which pull its lower mark down to −10.3 eV, and can pull its centre too, which comes out at −2.58 eV, so neither is given as a value.", "The highest energy at which Rb 4p holds most of the states is −10.26 eV, and the next band begins 3.30 eV above that.", "These states are calculated without spin–orbit coupling, which would split Ce 4f, Hg 5d, I 5p and Rb 4p.", "The remaining notes are on the crystal's structure and ground state.", "The magnetic order is undecided, since the lowest states are too close to rank with confidence.", "The electrons with a U may settle in several states, and this is the lowest that a search found in this cell."]}, "run_times": {"this_property": ["r²SCAN+U single point with density of states (12 atoms, 48 k-points, 384-point k-mesh for the density of states, spin-polarised): 6.3 min on 16 vCPUs (Intel Xeon)."]}}